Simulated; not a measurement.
{"step": "C2H6* → 2 CH3*", "face": "Ru(0001)", "about": "Part of a network of reactions for the thermal atomic layer deposition of Ru on itself. The slab was cut from the crystal at rev-vdW-DF2's lattice (a = 2.711, c = 4.276 Å), and is 6.4 Å thick, with its lowest 50% of atoms held. In rev-vdW-DF2's tests of this slab with Cl, CO and an adatom, a finer k-mesh than the energies' moved an energy of adsorption by up to 0.01 eV (0.5%), a wider cell (where the site was the same) by 0.01 eV (0.6%), and more held layers by 0.07 eV (3.3%), where the percentages are of those energies' mean size.", "method": "Plane-wave PAW DFT in our DFT code. rev-vdW-DF2 made the structures and vibrations, from starts that learned potentials proposed, and r²SCAN+rVV10, optB88-vdW and RPBE are single points on those structures. optB88-vdW is close kin to rev-vdW-DF2, so their agreement shows little, and RPBE has no dispersion, so it binds large fragments too weakly. A star marks what is adsorbed. Each fragment is alone in its cell on a clean face, where a film that grows is crowded and rough. Energies are electronic, with no zero-point energy unless they say so. The slab is Ru64, with its lowest 32 atoms held, in a cell of 1.02 nm² by 25 Å, with a dipole correction. Its k-mesh is 2×2 shifted for structures and 3×3 shifted for energies, which are extrapolated from a Gaussian smearing of 0.2 eV. Each energy had a search for lower electronic states. rev-vdW-DF2's also tested for a magnet, and the other methods have spin only where it found one. Wavenumbers are with the slab held still, so by the reduced mass the stretch of a bond to one of its atoms is too low, by up to about half where that atom is much the lighter. Reactants and products are each at their lowest found, and apart, from runs that aren't among those timed here. Free molecules and solids were relaxed in rev-vdW-DF2 too, in cells and meshes of their own, and each method has one cutoff for them and the slab. Atoms count as bonded within 1.22 times the sum of their covalent radii plus 0.1 Å, and hollows of different stacking aren't told apart.", "search": "The learned potential PET-MAD began 18 scans and 40 guesses with the bonds half made, and refined the lowest, which it also tried at 24 other places. Another learned potential climbed from 32 copies of the lowest tops. DFT tried 2 of the lowest paths, and a lower one may exist. Moves between sites and conformers are taken to be faster than the step. One calculator jumped between all these structures, which is the likely cause of any warning on its trajectory's energy.", "known_errors": ["Against 15 barriers of small molecules on Ru, Rh, Ir and NiAl, derived from measurements (three are those of functionals that match molecular beams, one of them RPBE), the mean absolute error was 0.41 eV (46% of the mean size) in rev-vdW-DF2, 0.50 (55%) in r²SCAN+rVV10, 0.35 (39%) in optB88-vdW and 0.16 (18%) in RPBE. On average rev-vdW-DF2 put the 7 from the gas 0.56 eV (77%) too low, the 5 splittings on the surface 0.29 eV (31%) too low and the 3 recombinations 0.28 eV (22%) too high. In rev-vdW-DF2, 29 differences between them of over 0.2 eV (0.87 on average) were 58% off, and 86% had the right sign. So rev-vdW-DF2 missed our pass mark (0.2 eV and 25%, with differences under 50% off and 85% right in sign). RPBE met it. Trends between faces are barely tested. No measured case had a halogen, a precursor or a large ligand, or was on Mo or a silicide.", "A random 162 steps were searched again on PET-MAD alone, about three times as hard and from another seed. In rev-vdW-DF2 its top was over 0.1 eV lower (about 14% of a typical barrier) in 24, and that much higher in 11. Only 10 of the lower ones were converged saddles that lead to the products, and those were at most 0.5 eV lower.", "As a test of the program alone, VASP made r²SCAN+rVV10 single points on the same structures for 1099 steps of smaller fragments without spin. Its barriers differed from our DFT code's by a mean 0.004 eV (0.6% of their mean size), and by at most 0.03."], "outcome": "The top is a saddle that was converged on DFT's forces, with a negative curvature along its mode. DFT relaxations from its two sides gave the structures before and after it. Those could stop at 0.05 eV/Å, so either may be a shelf and no true minimum.", "top_above_the_reactants_eV": {"rev-vdW-DF2": 2.03, "r²SCAN+rVV10": 2.05, "optB88-vdW": 2.17, "RPBE": 2.46, "range": "0.43 eV, 20% of their mean size (0.14 eV without RPBE)"}, "top_above_the_free_molecule_eV": {"rev-vdW-DF2": 1.76, "r²SCAN+rVV10": 1.67, "optB88-vdW": 1.86, "RPBE": 2.72, "range": "1.05 eV, 52% of their mean size (0.19 eV without RPBE)", "signs": "agree"}, "reaction_energy_eV": {"rev-vdW-DF2": -0.49, "r²SCAN+rVV10": -0.66, "optB88-vdW": -0.24, "RPBE": 0.09, "range": "0.75 eV, 203% of their mean size (0.42 eV without RPBE)", "signs": "differ, but only by RPBE's"}, "rates": {"about": "By transition-state theory, at kT/h over the highest in free energy of the top and the two sides, with no tunnelling, diffusion or count of equivalent paths. Where two fragments meet, a constant is per site, and is to be multiplied by both coverages. The adsorbate's atoms vibrate harmonically on a rigid slab, with imaginary modes and those under 50 cm⁻¹ raised to that, which understates the entropy of what is loosely bound.", "°C": [200, 300, 400], "forward": {"rev-vdW-DF2_zero_point_change_to_the_top_eV": -0.19, "rev-vdW-DF2_prefactor_over_the_top_at_300_°C_per_s": "2.5e+11", "log10_rate_constant_per_s": {"rev-vdW-DF2": [-8.2, -4.7, -2.3], "r²SCAN+rVV10": [-8.4, -4.9, -2.5], "optB88-vdW": [-9.7, -6.0, -3.4], "RPBE": [-12.8, -8.6, -5.6], "range": [4.6, 3.9, 3.3], "range_without_RPBE": [1.5, 1.3, 1.1]}}, "backward": {"rev-vdW-DF2_zero_point_change_to_the_top_eV": 0.01, "rev-vdW-DF2_prefactor_over_the_top_at_300_°C_per_s": "2.7e+13", "log10_rate_constant_per_s": {"rev-vdW-DF2": [-13.5, -8.8, -5.5], "r²SCAN+rVV10": [-15.6, -10.5, -6.9], "optB88-vdW": [-12.4, -7.9, -4.7], "RPBE": [-11.9, -7.5, -4.4], "range": [3.7, 3.0, 2.5], "range_without_RPBE": [3.2, 2.6, 2.2]}}, "from_the_gas": {"about": "Of an ideal gas that is trapped at every collision, and then either leaves or takes this step, on 15 sites a nm².", "collisions_per_site_and_s_at_10_Pa": [15000.0, 13000.0, 12000.0], "log10_chance_per_collision": {"rev-vdW-DF2": [-19.8, -16.7, -14.5], "r²SCAN+rVV10": [-18.9, -16.0, -13.9], "optB88-vdW": [-20.8, -17.6, -15.2], "RPBE": [-30.1, -25.2, -21.7], "range": [11.2, 9.2, 7.8], "range_without_RPBE": [1.9, 1.6, 1.3]}}}, "in_rev-vdW-DF2": {"apart": {"C2H6*": "no bond to the slab", "CH3*": "C to 3 Ru"}, "along_the_path": {"before": {"eV_against_the_top_on_the_structures_mesh": -2.03, "parting_C1–C5_Å": 1.52, "bonded": "no bond to the slab"}, "top": {"eV_against_the_top_on_the_structures_mesh": 0.0, "parting_C1–C5_Å": 1.86, "bonded": "C to 1 Ru (×2); H to 1 Ru (×2)"}, "after": {"eV_against_the_top_on_the_structures_mesh": -2.41, "parting_C1–C5_Å": 4.15, "bonded": "C to 3 Ru (×2)"}}, "at_the_top": {"bonds_to_the_slab_Å": {"C1–Ru(s)": [2.2], "H2–Ru(s)": [1.91], "C5–Ru(s)": [2.22], "H7–Ru(s)": [2.0]}, "own_bonds_Å": {"C1–H2": 1.2, "C1–H3": 1.1, "C1–H4": 1.09, "C1–C5": 1.86, "C5–H6": 1.09, "C5–H7": 1.17, "C5–H8": 1.1}, "bader_charge_e": -0.13, "bader_charges_e": {"C1": -0.17, "H2": -0.01, "H3": 0.06, "H4": 0.05, "C5": -0.16, "H6": 0.05, "H7": -0.0, "H8": 0.06}, "work_function_eV": {"clean": 5.3, "with_it": 4.5}, "d_band_centre_of_the_bonded_atoms_when_clean_eV": -1.46, "largest_move_of_a_slab_atom_Å": 0.22, "wavenumbers_cm-1": "659i 81 102 112 279 326 338 414 655 702 823 871 1157 1174 1285 1299 1376 1390 1866 2105 2943 2962 3043 3058", "structure_Å": "C1 0.00 0.00 2.20; H2 -0.91 0.51 1.61; H3 -0.63 -0.36 3.03; H4 0.68 0.78 2.56; C5 0.99 -1.57 2.26; H6 0.31 -2.34 2.63; H7 1.85 -2.08 1.64; H8 1.61 -1.17 3.08; Ru(s) 0.51 -0.83 0.22; Ru(s) -0.87 1.53 0.00; Ru(s) 1.86 -3.21 -0.01"}}, "notes": ["In RPBE the reactant lies above the free molecule at this structure, so that method's rates here mean little.", "No barrier was sought between the gas and its adsorbed state."], "run_times": ["a search for a fragment's poses with the learned potential PET-MAD (72 atoms): 127 s on 16 vCPUs (AMD EPYC).", "a search for a step's saddles with the learned potential PET-MAD (72 atoms): 787 s on 16 vCPUs (AMD EPYC).", "rev-vdW-DF2 search for a saddle and its ends in our DFT code, with the learned potential PET-MAD choosing the steps (72 atoms): 2,140 s on 16 vCPUs (AMD EPYC).", "rev-vdW-DF2 relaxation of a slab in our DFT code (64 atoms): 29 s on 16 vCPUs (AMD EPYC).", "rev-vdW-DF2 single point on a slab in our DFT code, with a search for lower electronic states, 3 runs (64 to 72 atoms): 18 to 319 s each on 16 vCPUs (AMD EPYC).", "r²SCAN+rVV10 single point on a slab in our DFT code, with a search for lower electronic states, 2 runs (64 to 72 atoms): 115 to 135 s each on 16 vCPUs (AMD EPYC).", "optB88-vdW single point on a slab in our DFT code, with a search for lower electronic states, 2 runs (64 to 72 atoms): 35 to 50 s each on 16 vCPUs (AMD EPYC).", "RPBE single point on a slab in our DFT code, with a search for lower electronic states, 2 runs (64 to 72 atoms): 31 to 49 s each on 16 vCPUs (AMD EPYC).", "searches for saddles and their ends with a learned potential, and not DFT (72 atoms): 19 s on one shared H100.", "rev-vdW-DF2 force constants of an adsorbate by finite differences in our DFT code, 2 runs (72 atoms): 295 to 338 s each on 16 vCPUs (AMD EPYC)."]}